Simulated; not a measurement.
{"formula": "Ba3CdTe2O9", "space_group": "P-3m1", "property": "band gap", "method": {"name": "HSE06, without phonons or spin–orbit coupling, but for the values that name the coupling", "program": "dft", "known_error": "In our tests HSE06 closed several narrow gaps, of up to 0.3 eV, and an optical one of 0.75 eV. A zero can also be false where the real crystal has a lower symmetry."}, "notes": ["The calculation keeps the crystal's symmetry, so it could miss a gap that needs orbitals or charges to order, or atoms to pair."], "caution": "The crystal's structure or ground state is in some doubt; see the notes after the results.", "values": {"band_gap_eV": 0.0, "band_gap_with_spin_orbit_eV": 0.0}, "structure": {"cell": {"a": 5.998, "c": 7.306}, "sites": [["Ba", "1a", 0, 0, 0], ["Ba", "2d", "1/3", "2/3", 0.3334], ["Cd", "1b", 0, 0, 0.5], ["Te", "2d", "1/3", "2/3", 0.8279], ["O", "3e", 0.5, 0, 0], ["O", "6i", 0.1781, 0.8219, 0.6778]], "relaxed_in": "r²SCAN", "starting_structure": "a calculated one from the Alexandria database"}, "ground_state": {"method": "r²SCAN", "program": "dft", "energy_above_hull_meV_per_atom": 87, "band_gap_eV": 0.0, "band_gap_with_spin_orbit_eV": 0.0, "magnetic_order": "none"}, "notes_on_the_results": {"notes": ["The valence and conduction bands overlap, by at least 0.29 eV.", "When HSE06 is made self-consistent with spin–orbit coupling, any gap is still under 0.05 eV.", "The remaining notes are on the crystal's structure and ground state.", "The ground state's bands, in r²SCAN, touch or overlap only slightly, and that functional can close a real gap."]}, "run_times": {"this_property": ["HSE06 single point with band energies (15 atoms, 100 k-points, bands at 7 k-points): 46 s on 16 vCPUs (Intel Xeon).", "HSE06+SOC single point with band energies (15 atoms, 100 k-points, bands at 2 k-points): 4.5 min on 32 vCPUs (Intel Xeon).", "Together these used 2.6 vCPU-hours."]}}